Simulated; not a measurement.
{"formula": "C4H10Cl2FeN2", "space_group": "C2/c", "property": "relaxed structure and formation energy", "method": {"name": "r²SCAN+rVV10", "program": "dft", "known_error": "On molecular and organic crystals with hydrogen in our tests, none with a Hubbard U, it put 14 formation energies 0.1 eV per atom below their measured enthalpies, and made volumes 5% too small, on average. Its competing phases and elements may have used one too. Put on one zero, their energies agreed within 0.13 meV per atom in nine of ten, but about one magnetic run in fifty ended in another state."}, "notes": ["The hull is built from a list of measured and predicted phases of these elements, in the same method. Most of those were relaxed by a learned potential and then loosely by DFT, which in a few left the potential's cell as it was.", "In our tests the cohesive energies of 22 transition metals missed by 0.4 eV per atom on average, and a compound carries its elements' errors in proportion.", "The formation energy leaves out zero-point energy, which matters with so much hydrogen, and in our tests those of compounds rich in N–H bonds lay 0.06 to 0.19 eV per atom below their measured enthalpies.", "An organic compound can lie far above the hull and still keep, since its bonds change only over high barriers.", "The groups are judged by their atoms' distances, and leave out bonds to metals.", "A label such as H1 counts that element's sites, in the structure's order.", "The formation energy is relative to N₂ molecules, H₂ molecules, ferromagnetic bcc Fe, graphite and Cl₂ molecules.", "Our list of phases has no other structure of this formula, so none was compared.", "Without a U, the gap in r²SCAN+rVV10 of a compound with moments on an open d shell can be several times too narrow.", "r²SCAN+rVV10 can choose the wrong magnetic order, or give one to a crystal that really has none."], "caution": "Some of these results are doubtful; see the notes after them.", "values": {"formation_energy_eV_per_atom": -0.341, "energy_above_hull_meV_per_atom": 138, "cohesive_energy_eV_per_atom": 4.1, "band_gap_eV": 0.97, "gap_is_direct": false, "least_direct_gap_eV": 0.98, "density_g_per_cm3": 1.86, "volume_Å3_per_atom": 10.02, "magnetic_order": "ferromagnetic", "kind_of_order_is_decided_in_this_method": false, "net_moment_μB_per_formula_unit": 4.0, "covalent_groups_of_non_metals_per_formula_unit": {"C4H10N2": 1}, "dimensions_of_bonding": 3, "is_polar": false, "nearest_neighbours_Å": {"N–H": 1.03, "H–C": 1.09, "N–Fe": 2.17, "H–Cl": 2.4}, "neighbours": {"N": "1 H at 1.03 Å, 2 C at 1.48 Å (C–N–C 109°) and 1 Fe at 2.17 Å", "H1, H2, H4 and H5": "1 C at 1.09 Å", "H3": "1 N at 1.03 Å, facing 1 Cl at 2.40 Å (N–H···Cl 168°)", "Fe": "2 N at 2.17 Å (109° apart) and 4 Cl (2 at 2.51 and 2 at 2.55 Å) [FeN₂Cl₄ octahedron, angles 82 to 109°]", "C1 and C2": "2 H at 1.09 Å (108 to 109° apart), 1 N at 1.48 Å and 1 C at 1.52 Å (N–C–C 111 to 112°)", "Cl": "1 H at 2.40 Å (bonded to another atom) and 2 Fe at 2.51 and 2.55 Å (Fe–Cl–Fe 93°)"}, "shortest_distances_of_other_pairs_Å": {"Fe–Fe": 3.68}, "lowest_mixture_of_other_formulas": [{"formula": "NH4Cl", "space_group": "P-43m", "share_of_atoms": 0.632, "formation_energy_eV_per_atom": -0.706, "structure_is_from": "the Materials Project"}, {"formula": "C", "share_of_atoms": 0.184}, {"formula": "CH4", "space_group": "I-43m", "share_of_atoms": 0.132, "formation_energy_eV_per_atom": -0.258, "structure_is_from": "the Materials Project"}, {"formula": "Fe", "share_of_atoms": 0.053}], "energy_above_that_mixture_meV_per_atom": 138}, "measured": ["Measured at 173 K: a = 9.429 Å, b = 12.998 Å, c = 6.396 Å and β = 91.62° (Schönfeld et al., Dalton Transactions, 2014; COD 7032085). The relaxed volume is 2.8% smaller. In the measured cell, the relaxed fractional coordinates put every atom but H within 0.03 Å of its measured place, and every H within 0.16 Å. A measured place of H is often rough, above all where it was found with X-rays, which hardly see H and put it too near the atom that it is bonded to.", "Measured: volume 10.31 Å³/atom (173 K, diffraction)."], "structure": {"cell": {"a": 9.336, "b": 12.829, "c": 6.363, "beta": 91.49}, "sites": [["N", "8f", 0.1484, 0.1703, 0.4277], ["H", "8f", -0.0072, 0.2768, 0.5236], ["H", "8f", 0.1078, 0.3226, 0.326], ["H", "8f", 0.145, 0.1307, 0.5675], ["H", "8f", 0.168, 0.41, 0.6646], ["H", "8f", 0.1969, 0.2874, 0.7862], ["Fe", "4e", 0, 0.072, 0.25], ["C", "8f", 0.1035, 0.2783, 0.4724], ["C", "8f", 0.2008, 0.3296, 0.6375], ["Cl", "8f", 0.1475, 0.0721, 0.9266]], "relaxed_in": "r²SCAN+rVV10", "before_relaxation": {"source": "a measured one from the Crystallography Open Database", "space_group": "C2/c", "cell": {"a": 9.429, "b": 12.998, "c": 6.396, "beta": 91.62}, "sites": [["N", "8f", 0.1475, 0.1712, 0.4276], ["H", "8f", 0.0066, 0.2784, 0.5257], ["H", "8f", 0.1054, 0.3195, 0.3442], ["H", "8f", 0.1526, 0.1404, 0.5588], ["H", "8f", 0.1716, 0.4005, 0.661], ["H", "8f", 0.1959, 0.2913, 0.7721], ["Fe", "4e", 0, 0.0722, 0.25], ["C", "8f", 0.1047, 0.2784, 0.4745], ["C", "8f", 0.2027, 0.3288, 0.638], ["Cl", "8f", 0.146, 0.0707, 0.9287]]}}, "notes_on_the_results": {"notes": ["DFT reaches this structure both by itself and after a learned potential has taken the relaxation's first steps. No distortion of lower symmetry was looked for, except any that an order of spins or orbitals brings, so the crystal may be unstable against one.", "Through its 2 N and 4 Cl, Fe shares edges with 2 Fe. That count leaves out C.", "The relaxed crystal is itself among the listed phases, and the Materials Project or the COD lists a sample in its space group.", "The magnetic order is undecided, since an order that lay near or below parallel spins in rougher runs has no final run on this structure.", "The band gap is indirect, from Γ to the zone-boundary point k = (0, 1, 0). Both edges of the gap belong to the minority spin. The least direct gap within one spin lies at the zone-boundary point k = (0, 1, 0). Here k is in the reciprocal axes of the conventional cell."]}, "run_times": {"relaxation_and_ground_state": ["The learned potential PET-OMat, first guess at the structure, which DFT may not use (38 atoms): 22 s on 4 vCPUs (AMD EPYC).", "r²SCAN+rVV10 single point, 24 runs: from 7 s (38 atoms, 36 k-points, spin-polarised, light settings) to 82 s (76 atoms, 60 k-points, spin-polarised) on 16 vCPUs (AMD EPYC), summing to 11 min.", "r²SCAN+rVV10 relaxation, 3 runs (spin-polarised): from 17 s (38 atoms, 24 k-points, 7 steps) to 4.3 min (76 atoms, 12 k-points, 16 steps) on 16 vCPUs (AMD EPYC), summing to 5.2 min.", "r²SCAN+rVV10 single point with band energies, 2 runs (38 atoms, 96 k-points, spin-polarised): 42 s (bands at 30 k-points) and 56 s (bands at 215 k-points) on 16 vCPUs (AMD EPYC).", "Together these used 4.8 vCPU-hours."]}}